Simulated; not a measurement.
{"formula": "Nb4SiSb2", "space_group": "I4/mcm", "property": "Mössbauer parameters", "of": {"nucleus": "121Sb"}, "method": {"name": "r²SCAN", "program": "dft", "known_error": "In our tests its isomer shifts missed 16 measured ones by 0.5 mm/s on average, and its quadrupole couplings missed 83 measured ones of various elements, three of them Sb's, by 10% in the median."}, "notes": ["The parameters are for atoms at rest. Velocities are for the γ ray of 37.13 keV. The coupling is eQVzz, for the ground level's tabulated quadrupole moment Q of −543 mb (Stone, IAEA, INDC(NDS)-0833, 2021).", "The isomer shift is against InSb, from the density at the nucleus by a straight line that is fitted to the measured shifts of 16 sites. In our tests that line put InSb itself at +0.47 mm/s, and not at zero. How well it ranks similar crystals hasn't been tested.", "Spin–orbit coupling is left out, which can move the gradients at and beside Sb. In our tests it moved some heavy elements' by next to nothing, and Bi's in Bi₂Se₃ by over half."], "structure": {"cell": {"a": 10.449, "c": 4.921}, "sites": [["Nb", "16k", 0.0842, 0.205, 0], ["Si", "4a", 0, 0, 0.25], ["Sb", "8h", 0.1423, 0.6423, 0]], "relaxed_in": "r²SCAN", "starting_structure": "a calculated one, made by putting other elements into a structure from the Materials Project or the Crystallography Open Database and relaxing it with the learned potential PET-OMat"}, "values": {"sites": {"Sb": {"isomer_shift_mm_per_s": 1.51, "quadrupole_coupling_mm_per_s": -2.88, "Vzz_1e21_V_per_m2": 6.57, "asymmetry": 0.29, "Vzz_axis": "along c"}}}, "ground_state": {"method": "r²SCAN", "program": "dft", "energy_above_hull_meV_per_atom": 0, "magnetic_order": "none"}, "notes_on_the_results": {"notes": ["By Löwdin's projections, Sb's valence shell holds 1.49 s and 3.54 p electrons, of which the p orbital along the axis of Vzz holds 1.17 electrons, and the two across it 1.19 each on average. These counts move charge from anions to cations, so they compare only between sites with like neighbours, and to about 0.03 electron. In our tests an imbalance of under 0.2 electron followed the gradient poorly. In a few test crystals an s electron was worth about −19 mm/s of shift, and a p electron +1."]}, "run_times": {"this_property": ["r²SCAN single point with electric field gradients (14 atoms, 648 k-points): 12 s on 16 vCPUs (AMD EPYC).", "r²SCAN single point with electric field gradients (14 atoms, 320 k-points): 20 s on 4 vCPUs (AMD EPYC).", "r²SCAN single point (14 atoms, 320 k-points): 38 s on 4 vCPUs (AMD EPYC).", "Together these used 7.1 vCPU-minutes."]}}